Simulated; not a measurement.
{"formula": "Y2Pt8P", "space_group": "Amm2", "property": "optical response and colour of a metal", "method": {"name": "r²SCAN", "program": "dft", "known_error": "In our tests on 21 metals, its reflectance near 633 nm missed the measured one by 4 percentage points in the median, but by 19 to 28 in copper, TiN and AuAl₂, and in an earlier test by 38 in VN."}, "notes": ["The spectrum is that of independent particles, without local fields or spin–orbit coupling. The free electrons' damping isn't calculated, but taken as 0.1 eV. The transitions between bands are smeared by 0.1 eV, and their lifetimes, which would smooth peaks and dips, are left out.", "A reflectance is a flat surface's at normal incidence, and the colour is that of its mirror reflection in daylight. They and ε are means over polarisations. The film is free-standing and has that mean ε, and the sunlight is AM1.5G. The sphere is far smaller than the wavelength, and a value for a range is a mean over photon energy.", "The lowest plasmon is taken as the first energy at which ε₁ rises through zero with an ε₂ under 2, or under 5 if that zero is sharp."], "values": {"unscreened_plasma_energy_of_free_electrons_eV": 3.74, "least_unscreened_plasma_energy_over_polarisations_eV": 3.23, "polarisation_of_plasmon_and_onset": "along a", "lowest_plasmon_eV": null, "interband_onset_eV": null, "reflectance_percent": {"450 nm": 56, "550 nm": 60, "633 nm": 62, "650 nm": 62}, "permittivity_at_633_nm": {"ε1": -6.3, "ε2": 24}, "interband_ε2": {"0.5 eV": 73, "0.75 eV": 48, "1 eV": 47, "1.25 eV": 43, "1.5 eV": 35, "2 eV": 23, "3 eV": 13, "5 eV": 6.8}, "plasmonic_quality_−ε1/ε2_at_633_nm": 0.27, "colour_CIELAB": {"L*": 82, "a*": 1, "b*": 4, "C*": 4}, "sunlight_absorbed_by_an_opaque_piece_percent": 37, "daylight_through_a_10_nm_film_percent": 21, "width_of_hyperbolic_range_eV": 0.0, "absorption_of_a_small_sphere_in_water_um2_per_um3": {"400 to 700 nm": 16, "700 to 1350 nm": 3.8}, "mean_interband_ε2_from_800_to_2500_nm": 46}, "structure": {"cell": {"a": 4.261, "b": 17.185, "c": 5.373}, "sites": [["Y", "4d", 0, 0.1254, 0], ["Pt", "2a", 0, 0, 0.476], ["Pt", "2b", 0.5, 0, 0.8527], ["Pt", "4d", 0, 0.2007, 0.5043], ["Pt", "4e", 0.5, 0.1094, 0.4863], ["Pt", "4e", 0.5, 0.2437, 0.7692], ["P", "2b", 0.5, 0, 0.2575]], "relaxed_in": "r²SCAN", "starting_structure": "a calculated one, made by putting other elements into a structure from the Materials Project or the Crystallography Open Database and relaxing it with the learned potential PET-OMat"}, "ground_state": {"method": "r²SCAN", "program": "dft", "energy_above_hull_meV_per_atom": 0, "magnetic_order": "none"}, "notes_on_the_results": {"notes": ["The free electrons' plasma energy is 3.74 eV (4.4 along a, 3.2 along b and 3.5 along c). The plasmon is given for light polarised along a, where the crystal conducts best. That polarisation's ε₁ first rises through zero at 6.00 eV, but with an ε₂ of 4.6 that is too damped to count as a plasmon. With such a loss a zero counts only if its width is under a fifth of its energy, and this one's width is 4.57 eV. That polarisation has no plasmon up to 24 eV.", "For light polarised along a, the ε₂ of the transitions between bands is already over 1 at 0.3 eV, the lowest energy that is looked at, so no onset is given.", "At 633 nm, depending on the polarisation, it reflects 63% along a, 63% along b and 59% along c, a contrast of 4 points.", "The absorption of a small sphere of it in water has no strong, clear peak between 0.5 and 5 eV, but rises to 73 μm² per μm³ by 5 eV. The sphere's plasmon needs ε₁ near −3.5 and a small ε₂.", "From 6.01 eV to 7.32 eV, ε₁ is negative for one polarisation and positive for another, and that is the widest of several such stretches. But to count as hyperbolic it has to be larger in size than ε₂ in both, and no such range is 0.05 eV wide. Within that stretch it comes nearest at 6.56 eV, where ε is 0.36 + 4.5i along a, −0.37 + 4.7i along b and 0.03 + 5.4i along c."]}, "run_times": {"this_property": ["r²SCAN single point with independent-particle optics (11 atoms, 320 k-points, 160-point k-mesh for the optics, 195 bands, k·p interpolation between the k-points): 3.3 min on 4 vCPUs (AMD EPYC)."]}}